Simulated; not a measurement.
{"property": "capture of carriers at a defect's level", "host": "diamond", "formula": "C", "space_group": "Fd-3m", "defect": "Be on a site of C next to Sn on a site of C", "symbol": "Be_C–Sn_C", "level": "(0/-1)", "series": ["Capture at the levels of Be_C–Sn_C in diamond", "Capture at the (0/-1) level of Be_C in diamond, alone and with a neighbouring defect", "Capture at the (0/-1) level of Sn_C in diamond, alone and with a neighbouring defect"], "method": "Every value is calculated by DFT, and not measured, in our plane-wave PAW DFT code. Each is under its method's name: the screened hybrid HSE06; DD-r²SCAN, which is r²SCAN with a share of 1/ε∞ = 0.173 of unscreened exact exchange; the middle-range hybrid HISS; or plain r²SCAN, whose gap is too narrow. The cell has 216 sites, on r²SCAN's lattice, with a shifted 2×2×2 k-mesh and smooth cutoffs centred on 390 eV (HSE06, DD-r²SCAN, HISS and r²SCAN). Each charge's start came from a search of many sites, shapes and spins in r²SCAN and HSE06, on an earlier build. HSE06 relaxed those starts. To find two states that a downhill path joins, one charge's structure is then given the other charge and relaxed. Each method relaxed both states at those spins, and followed each along the line through the minima, with closed shells kept unpolarised. Lower electronic states were searched for at both minima's structures, and not at the other points. The points take a looser SCF tolerance than the default, which moved a test's energy by under 0.2 meV. Where the carrier leaves its orbital on the defect, the difference of the two curves is extended as a straight line. Levels have Kumagai and Oba's correction (Phys. Rev. B 89, 195205), and count from that method's own band edges. Cross-sections follow Alkauskas, Yan and Van de Walle (Phys. Rev. B 90, 075202), on each method's anharmonic curves. All take HSE06's electron–phonon coupling with the bands within 26 meV of the edge, uncorrected for the cell's charge, and a point charge's Sommerfeld factor at HSE06's harmonic mean mass. That analysis is by our own code. There is no spin–orbit coupling, dispersion term, vibrational entropy or narrowing of the gap by vibrations.", "lab_check": {"result": "This kind missed most of the marks that were set before it was compared with measurements. Only its levels passed. The figures are HSE06's, mostly for Si, Ge and GaN, and no gate oxide or silicon nitride was checked.", "levels": "Passed in HSE06 and DD-r²SCAN, and missed in the other two. 55 of 57 were found, and missed by 0.13 eV on average (10% of the gap), and by up to 0.67. DD-r²SCAN's missed by 0.13, HISS's by 0.18 and r²SCAN's by 0.28. Differences within a host missed by 0.14 eV, which is 90% of their mean size, though those over 0.2 eV had the right sign in 93% of pairs. The only three in oxides (Ga₂O₃ and ZnO) were all about 0.4 eV too shallow (34 to 71% of their depth). HSE06's gaps of GaN and AlN are 8% too narrow, and the other hybrids' 5 to 16% too wide. Oxides' gaps may be further off.", "relaxation_energies": "Missed. 20 were too large by 0.17 eV on average (53% of the measured mean), as an offset and not a factor, and the other hybrids' were larger still. In GaN about 0.07 eV of that comes from how the measured ones are defined. Changes within a host were good to 28%, and those over 0.1 eV had the right sign in 96% of pairs. Ten phonon energies were 37% too low, largely as they leave out the ions beyond the cell.", "light": "Missed. All 16 energies were too low, by 0.45 eV on average (17%; DD-r²SCAN's missed by 12% and HISS's by 11%) and by up to 1.3 in ZnO, though changes over 0.2 eV within a host all had the right sign. Ten widths in GaN were within 11% on average, but their order was unreliable.", "cross_sections": "Missed badly. 30 of 44 got a value. The 16 that release under three times their relaxation energy were off by a median factor of 10, and by up to 10⁵. The other 14 were off by a median factor of about 6,000, and by up to 10¹⁰ or more, nearly all too low, as were all 7 at attractive centres.", "barriers": "Missed. The cross-sections' own had a value for only 11, which missed by 0.02 eV on average, or as much as their size. Of the 16 classical barriers on the curves, 8 were under 0.1 eV, and the rest were 0.12 to 2.3 eV. So a high barrier or a small cross-section here doesn't show that the real capture is slow."}, "known_error": "A random sample, of 69 levels of 25 defects, was repeated in HSE06 in a cell about twice as large, at one k-point. In gaps over 2 eV the levels moved by 0.3% of the gap on average, the relaxation energies by 1.5% of their mean and the barriers by 5% of theirs. In narrower gaps those were 1.3%, 7% and 27%, the last mostly in a few cases. Cross-sections typically moved under twofold, but at worst by over 10⁵ (in Ge). By the later, fuller set of those repeats, about one in nine distances between the minima, and one in seven Huang–Rhys factors, moved by 10% or more. Searching 26 crossings in all coordinates changed their barriers by about 20% of their mean, and lowered 5 by over 0.1 eV. In a small cell, VASP's HSE06 repeated 172 sums of the two relaxation energies to 0.3% of their mean in the wider gaps, and to 0.5% in the narrower. In one more it ended in another electronic state, and was 55% higher. A barrier that rests on an extended curve is rough. Searching 61 defects again, with three times the random moves, found a lower state at 7 of their 183 stable charges (4%).", "definitions": "Q is the mass-weighted distance along the straight line from the higher charge's minimum (x = 0) to the lower's (x = 1). A charge's relaxation energy is its energy at the other's structure above its own minimum. Its phonon energy is from the cell's curvature along Q about that minimum, and its Huang–Rhys factor counts the phonons in its relaxation. A barrier on the curves is the least classical energy at which the two states meet, with the carrier at its band's edge. Tunnelling or a crossing off the line can make a real activation energy far lower, and a repulsive centre's field adds to it. Marcus's is (released − λ)²/4λ, for the mean relaxation energy λ, where the two are within twofold. A capture is inverted if it releases more than the final charge's relaxation energy. Light's energies are vertical ones, between the level and that band's edge. They're given where they lie in the gap and both charges keep the carrier on the defect, and don't show that it glows. A width is at half height, for a Gaussian. It takes one vibration along the line for all those in the cell, and so is narrower than they would give wherever soft and stiff ones both take part. A cross-section is for direct capture by many phonons alone, into one final structure, and is the coefficient over √(3kT/m), with the density-of-states mass. It leaves out capture through excited or hydrogen-like states, other vibrations, Auger capture and light, so a real one can be far larger. The carrier is taken to be in its band, though many oxides trap holes by themselves. A host's atom between the sites, with an empty site beside it, has sometimes just swung aside by about 1 Å, with its bonds whole. A small v is a vacancy.", "notes_with_values_in_HSE06_unless_they_name_another_method": ["Some of these results are doubtful; see the notes after them."], "band_gap_eV": {"HSE06": 5.29, "DD-r²SCAN": 5.59, "HISS": 6.02, "r²SCAN": 4.36}, "level_above_valence_band_eV": {"HSE06": 4.9, "DD-r²SCAN": 5.06, "HISS": 5.34, "r²SCAN": 4.38}, "distance_between_the_minima_u½Å": {"HSE06": 1.94, "DD-r²SCAN": 2.02, "HISS": 2.09, "r²SCAN": 1.84}, "longest_move_of_an_atom_Å": {"HSE06": 0.26, "DD-r²SCAN": 0.26, "HISS": 0.27, "r²SCAN": 0.24}, "states": [{"charge": 0, "net_spin_μB": 0, "structure_in_HSE06": "One Sn lies 0.41 Å from a 4-fold site of C, with 6 C at 1.96 to 2.30 Å and 1 Be at 2.07 Å. One Be lies 0.93 Å from a 4-fold site of C, with 6 C at 1.66 to 1.89 Å and 1 Sn at 2.07 Å. Those two atoms are 2.07 Å apart.", "relaxation_energy_eV": {"HSE06": 0.76, "DD-r²SCAN": 0.82, "HISS": 0.88, "r²SCAN": 0.69}, "phonon_energy_meV": {"HSE06": 42, "DD-r²SCAN": 41, "HISS": 42, "r²SCAN": 41}, "Huang_Rhys_factor": {"HSE06": 18.0, "DD-r²SCAN": 20.0, "HISS": 21.0, "r²SCAN": 17.0}}, {"charge": -1, "net_spin_μB": 1, "structure_in_HSE06": "One Sn lies on a 4-fold site of C, with 6 C at 1.93 to 2.46 Å and 1 Be at 1.96 Å. One Be lies 0.67 Å from a 4-fold site of C, with 6 C at 1.62 to 2.06 Å and 1 Sn at 1.96 Å. Those two atoms are 1.96 Å apart.", "relaxation_is_a_rough_one_from_an_extended_curve_in": "r²SCAN", "relaxation_energy_eV": {"HSE06": 0.57, "DD-r²SCAN": 0.59, "HISS": 0.74, "r²SCAN": 0.43}, "phonon_energy_meV": {"HSE06": 40, "DD-r²SCAN": 40, "HISS": 41, "r²SCAN": 38}, "Huang_Rhys_factor": {"HSE06": 14.0, "DD-r²SCAN": 15.0, "HISS": 18.0, "r²SCAN": 12.0}}], "electron_capture": {"reaction": "Be_C–Sn_C(0) + e⁻ → Be_C–Sn_C(-1)", "centre": "neutral", "energy_released_eV": {"HSE06": 0.4, "DD-r²SCAN": 0.53, "HISS": 0.68, "r²SCAN": -0.02}, "barrier_on_the_curves_eV": {"HSE06": 0.02, "DD-r²SCAN": 0.0, "HISS": 0.0}, "Marcus's_barrier_eV": {"HSE06": 0.03, "DD-r²SCAN": 0.01, "HISS": 0.0, "r²SCAN": 0.15}, "absorbed_light_that_frees_the_carrier_eV": {"HSE06": 1.16, "DD-r²SCAN": 1.35, "HISS": 1.56, "r²SCAN": 0.67}, "direct_multiphonon_cross_section_at_300_K_cm²": {"HSE06": 1.4e-14, "DD-r²SCAN": 3.8e-14, "HISS": 3.7e-14, "r²SCAN": 3.7e-17}, "its_range_among_the_hybrids_in_decades": 0.4, "in_HSE06": {"coupling_eV_per_u½Å": 0.077, "coupling_taken_at": "Be_C–Sn_C(-1)", "Sommerfeld_factor_at_300_K": 1.0, "coefficient_at_300_K_cm³_per_s": 2.3e-07, "cross_section_cm²": {"150 K": 1.8e-14, "450 K": 1.1e-14}, "its_activation_energy_near_300_K_eV": -0.01}}, "hole_capture": {"reaction": "Be_C–Sn_C(-1) + h⁺ → Be_C–Sn_C(0)", "centre": "attractive", "energy_released_eV": {"HSE06": 4.9, "DD-r²SCAN": 5.06, "HISS": 5.34, "r²SCAN": 4.38}, "barrier_on_the_curves_eV": {"HSE06": "over 2.5", "DD-r²SCAN": "over 2.5", "HISS": "over 2.5", "r²SCAN": "over 2.5"}, "Marcus's_barrier_eV": {"HSE06": "over 2.5", "DD-r²SCAN": "over 2.5", "HISS": "over 2.5", "r²SCAN": "over 2.5"}, "emitted_light_eV": {"HSE06": 4.13, "DD-r²SCAN": 4.24, "HISS": 4.46, "r²SCAN": 3.69}, "its_width_at_0_K_eV": {"HSE06": 0.42, "DD-r²SCAN": 0.43, "HISS": 0.44, "r²SCAN": 0.41}, "doubts_on_the_cross_section": "In HSE06 the capture releases over three times its relaxation energy, where one vibration gives far too little, and other routes usually take over. An attractive centre often captures much faster through its hydrogen-like states.", "direct_multiphonon_cross_section_at_300_K_cm²": {"HSE06": "under 1e-24", "DD-r²SCAN": "under 1e-24", "HISS": "under 1e-24", "r²SCAN": "under 1e-24"}, "in_HSE06": {"coupling_eV_per_u½Å": 0.01, "coupling_taken_at": "Be_C–Sn_C(0)", "Sommerfeld_factor_at_300_K": 16.0}}, "agreement_between_methods": {"the_level_lies": {"in the gap's upper half": "HSE06, DD-r²SCAN and HISS", "outside the gap": "r²SCAN"}, "the_lower_barrier_on_the_curves_is": {"the electron's": "HSE06, DD-r²SCAN, HISS and r²SCAN"}, "the_electron's_capture_is": {"not inverted": "HSE06, DD-r²SCAN, HISS and r²SCAN"}, "the_hole's_capture_is": {"inverted": "HSE06, DD-r²SCAN, HISS and r²SCAN"}, "range_of_λ_among_the_hybrids_as_percent_of_its_mean": 19}, "atoms_in_HSE06": {"orbital_that_takes_the_carrier": "By Löwdin's projections at x = 0.5 and one k-point, which can make like atoms differ, it has 37% on Sn1 (mostly p) and 11% on Be1 (mostly s), and 5% on the half of the atoms that is furthest from the defect.", "bonds_and_near_distances_that_change_most_Å_from_0_to_-1": ["C4–Be1 1.888 → 2.060", "C5–Be1 1.888 → 2.060", "C6–Be1 1.888 → 2.060", "C1–Sn1 2.301 → 2.460", "C3–Sn1 2.301 → 2.460", "C2–Sn1 2.301 → 2.460"], "columns": "atom | place at x = 0, in Å from the defect's middle | move to x = 1, in Å | moments at x = 0 and 1, in μB", "nearest_atoms": ["Sn1 | 0.60 0.60 0.60 | 0.09 0.09 0.09 | 0.00 0.24", "Be1 | -0.60 -0.60 -0.60 | 0.15 0.15 0.15 | 0.00 0.09", "C1 | 0.96 -1.01 -1.01 | -0.02 -0.04 -0.04 | 0.00 0.07", "C2 | -1.01 -1.01 0.96 | -0.04 -0.04 -0.02 | 0.00 0.07", "C3 | -1.01 0.96 -1.01 | -0.04 -0.02 -0.04 | 0.00 0.07", "C4 | -0.03 -1.87 -1.87 | -0.01 -0.01 -0.01 | 0.00 0.03", "C5 | -1.87 -0.03 -1.87 | -0.01 -0.01 -0.01 | 0.00 0.03", "C6 | -1.87 -1.87 -0.03 | -0.01 -0.01 -0.01 | 0.00 0.03", "C7 | 1.85 1.85 -0.24 | 0.03 0.03 -0.01 | 0.00 0.02", "C8 | 1.85 -0.24 1.85 | 0.03 -0.01 0.03 | 0.00 0.02", "C9 | -0.24 1.85 1.85 | -0.01 0.03 0.03 | 0.00 0.02"]}, "curves_in_HSE06": {"columns": "x | Q in u½Å | the cell's energy in eV above its own minimum, of Be_C–Sn_C(0) | of Be_C–Sn_C(-1). Brackets mark a point that the curve leaves out, as one charge's electrons are changing their state there or before it, and a dash one that wasn't obtained.", "points": ["-1.80 | -3.49 | 2.605 | –", "-1.33 | -2.57 | 1.403 | –", "-0.87 | -1.69 | 0.602 | (1.499)", "-0.43 | -0.82 | 0.142 | (0.972)", "0.00 | 0.00 | 0.000 | 0.575", "0.25 | 0.48 | 0.048 | 0.349", "0.50 | 0.97 | 0.193 | 0.164", "0.75 | 1.45 | 0.431 | 0.043", "1.00 | 1.94 | 0.762 | 0.000", "1.46 | 2.82 | 1.600 | 0.157", "1.88 | 3.65 | 2.654 | 0.617", "2.31 | 4.48 | 3.963 | 1.414", "2.75 | 5.32 | 5.575 | 2.612"]}, "host_crystal": {"primitive_cell_Å": ["0.0000 1.7799 -1.7799", "-1.7799 -1.7799 0.0000", "0.0000 1.7799 1.7799"], "supercell_matrix": [[-3, 0, 3], [-3, 0, -3], [-3, -6, -3]], "nearest_image_Å": 10.7, "means_over_directions_in_r²SCAN": {"optical_permittivity": 5.78, "static_permittivity": 5.78}, "masses_of_one_band_and_valley_in_HSE06": {"electron": {"density_of_states": 0.48, "harmonic_mean": 0.37}, "hole": {"density_of_states": 0.61, "harmonic_mean": 0.33}}}, "notes_on_the_results": {"notes_with_values_in_HSE06_unless_they_name_another_method": ["In r²SCAN the level lies outside the gap, so one of the two charges would give up its carrier to a band."]}, "run_times": ["HSE06 relaxation and search for lower electronic states in our DFT code, 3 runs (216 atoms): 22 to 27 s each on one H100.", "HSE06 in our DFT code: both charges' relaxations, the points of both curves, and the searches for lower electronic states (216 atoms): 160 s on one H100.", "HSE06 relaxation of the perfect supercell, and band edges in the primitive cell, in our DFT code (216 atoms): 9 s on one H200.", "HSE06 electron–phonon couplings with the band edges in our DFT code (216 atoms): 122 s on one H100.", "DD-r²SCAN in our DFT code: both charges' relaxations, the points of both curves, and the searches for lower electronic states (216 atoms): 262 s on one H100.", "DD-r²SCAN relaxation of the perfect supercell, and band edges in the primitive cell, in our DFT code (216 atoms): 15 s on one H200.", "HISS in our DFT code: both charges' relaxations, the points of both curves, and the searches for lower electronic states (216 atoms): 201 s on one H100.", "HISS relaxation of the perfect supercell, and band edges in the primitive cell, in our DFT code (216 atoms): 27 s on one H200.", "r²SCAN in our DFT code: both charges' relaxations, the points of both curves, and the searches for lower electronic states (216 atoms): 1,055 s on 32 vCPUs (AMD EPYC 9755).", "r²SCAN relaxation of the perfect supercell, and band edges in the primitive cell, in our DFT code (216 atoms): 27 s on 32 vCPUs (Intel Xeon)."]}